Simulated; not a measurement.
{"formula": "CeCr4Al8", "space_group": "I4/mmm", "property": "a calculation that gave no result", "of": {"calculation": "a slab", "settings": {"faces": 3, "most_electrons": 2100, "hybrid_electrons": 1200, "states": true, "thickness": 12, "hybrid": false}, "face": "(1 0 1)", "cut": "1 of 2"}, "method": {"name": "a slab, for the crystal as relaxed in r²SCAN", "program": "dft"}, "notes": ["The remaining notes are on the crystal's structure and ground state.", "r²SCAN leaves the 4f electron of trivalent Ce at the Fermi level, which can make an insulator a metal. A partly filled 4f shell has several states in r²SCAN, and a calculation can end in one that is up to 0.1 eV per atom above the lowest. r²SCAN puts the magnetic metals Cr, Fe and Co too low in energy beside many of their compounds, so one that has been made can seem unstable, most of all where that element is among its competing phases.", "r²SCAN can give a metal moments that are too large, or that the real one lacks, and can choose the wrong order."], "caution": "Some of these results are doubtful; see the notes after them.", "structure": {"cell": {"a": 9.099, "c": 5.206}, "sites": [["Ce", "2a", 0, 0, 0], ["Cr", "8f", 0.25, 0.25, 0.25], ["Al", "8i", 0.3508, 0, 0], ["Al", "8j", 0.2739, 0.5, 0]], "relaxed_in": "r²SCAN", "starting_structure": "a calculated one from the Materials Project"}, "ground_state": {"method": "r²SCAN", "program": "dft", "energy_above_hull_meV_per_atom": 5, "magnetic_order": "antiferromagnetic"}, "notes_on_the_results": {"notes": ["Those differ slightly, which adds to the error of any difference between the runs, and can by itself fail a check.", "The slab of (1 0 1) gave no values. A run needed more time or memory than it was given.", "The remaining notes are on the crystal's structure and ground state.", "In its magnetic order, a distortion shifts atoms by up to 0.03 Å, which is averaged out in the structure that is given."]}, "run_times": {"this_calculation": ["The learned potential PET-OMat, first guess at the structure, which DFT may not use (26 atoms): 7 s on 4 vCPUs (AMD EPYC).", "The learned potential PET-OMat, screening and relaxations of candidate slabs, 4 runs: from 48 s (at most 96 atoms, 1 face) to 3.5 min (at most 197 atoms, 6 faces) on 16 vCPUs, summing to 7.5 min.", "r²SCAN relaxation in a fixed cell, with its SCF unconverged, 4 runs (spin-polarised, cell with vacuum): from 42 min (52 atoms, 21 k-points) to 1.8 h (78 atoms, 16 k-points) on 16 vCPUs (Intel Xeon), summing to 4.7 h.", "r²SCAN relaxation in a fixed cell, 4 runs (spin-polarised, cell with vacuum): from 77 min (52 atoms, 21 k-points, 5 steps) to 3.8 h (78 atoms, 16 k-points, 6 steps) on 32 vCPUs (Intel Xeon), summing to 10 h.", "r²SCAN relaxation in a fixed cell (52 atoms, 21 k-points, spin-polarised, cell with vacuum, 5 steps): 61 min on 16 vCPUs (Intel Xeon).", "r²SCAN single point, with its SCF unconverged, 5 runs (spin-polarised, cell with vacuum): from 21 min (52 atoms, 55 k-points) to 6.9 h (78 atoms, 36 k-points) on 16 vCPUs, summing to 12 h.", "r²SCAN single point, with its SCF unconverged (78 atoms, 36 k-points, spin-polarised, cell with vacuum): 66 min on 32 vCPUs (Intel Xeon).", "r²SCAN single point, 4 runs (spin-polarised, cell with vacuum): from 58 min (52 atoms, 55 k-points) to 2.3 h (78 atoms, 36 k-points) on 32 vCPUs (Intel Xeon), summing to 5.6 h.", "r²SCAN single point, 3 runs (26 atoms, spin-polarised): from 70 s (540 k-points) to 2.4 min (605 k-points) on 16 vCPUs, summing to 5.9 min.", "r²SCAN single point, out of memory (78 atoms, 36 k-points, spin-polarised, cell with vacuum): 3 s on 32 vCPUs (Intel Xeon).", "Together these used 827 vCPU-hours."]}}